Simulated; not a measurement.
{"formula": "Sc6SeO12", "space_group": "R-3", "property": "dielectric response", "method": {"name": "r²SCAN perturbation theory, at 0 K", "program": "dft", "known_error": "In our tests against measurements, in r²SCAN, electronic permittivities under 5, in transition metals' compounds, were typically 10% off (4 crystals), and static ones under 20 were 4% off (85, mostly measured at room temperature)."}, "notes": ["The indices and the reflectance, at normal incidence, hold well below the gap and above the vibrations, and the polarisability is by Clausius and Mossotti's relation. A single permittivity is a mean over directions, and the single index and the reflectance follow from the mean electronic permittivity. The principal indices are listed lowest first, and the birefringence is their spread.", "Tensors have x along a and y in the plane of a and b, and a Born tensor is that of the atom at its site's listed position, with a row for each direction of the field. An element's sites are numbered in the structure's order.", "The listed frequencies are harmonic, at Γ and transverse, with each degenerate set given once. Stability away from Γ wasn't calculated.", "The remaining notes are on the crystal's structure and ground state.", "The gap in r²SCAN is typically 20 to 30% too narrow, by our tests."], "caution": "Some of these results are doubtful; see the notes after them.", "structure": {"cell": {"a": 9.091, "c": 8.712}, "sites": [["Sc", "18f", 0.0406, 0.2545, 0.6417], ["Se", "3a", 0, 0, 0], ["O", "18f", 0.0283, 0.2225, 0.3993], ["O", "18f", 0.0399, 0.1841, 0.8875]], "relaxed_in": "r²SCAN", "starting_structure": "a calculated one from the Alexandria database"}, "values": {"static_permittivity": 18.3, "electronic_permittivity": 4.49, "ionic_permittivity": 13.8, "refractive_index": 2.12, "principal_refractive_indices": [2.092, 2.133, 2.133], "birefringence": 0.041, "reflectance_below_the_gap": 0.129, "electronic_polarisability_Å3_per_formula_unit": 26.7, "static_permittivity_tensor": [[18.6, 0, 0], [0, 18.6, 0], [0, 0, 17.5]], "electronic_permittivity_tensor": [[4.55, 0, 0], [0, 4.55, 0], [0, 0, 4.38]], "born_charges_e": [{"site": "Sc", "mean": 3.85, "tensor": [[4.2, 0.2, -0.32], [0.12, 3.54, -0.02], [-0.46, 0.24, 3.81]]}, {"site": "Se", "mean": 5.29, "tensor": [[5.66, -0.15, 0], [0.15, 5.66, 0], [0, 0, 4.56]]}, {"site": "O1", "mean": -2.58, "tensor": [[-2.76, -0.32, -0.14], [-0.3, -2.64, 0.17], [-0.14, 0.06, -2.32]]}, {"site": "O2", "mean": -2.16, "tensor": [[-1.94, 0.33, -0.16], [0.34, -2.29, 0.39], [-0.22, 0.48, -2.25]]}], "infrared_active_frequencies_cm-1": [171, 191, 234, 234, 304, 330, 338, 357, 392, 395, 450, 451, 495, 503, 546, 607, 618, 648], "permittivity_that_each_adds": [0.63, 2.42, 1.56, 0.81, 1.6, 0.05, 1.12, 0.0, 1.66, 0.75, 0.03, 2.33, 0.58, 0.07, 0.05, 0.02, 0.03, 0.08], "other_optical_frequencies_cm-1": [152, 178, 215, 232, 252, 258, 332, 357, 373, 388, 449, 491, 497, 512, 597, 600, 706, 722], "highest_polar_longitudinal_frequency_cm-1": 747}, "ground_state": {"method": "r²SCAN", "program": "dft", "energy_above_hull_meV_per_atom": 2, "magnetic_order": "none"}, "notes_on_the_results": {"notes": ["The k-mesh may be coarse for the vibrations. It wasn't refined further, since a small error in their forces would change the static permittivity by under 4%.", "Of the 13.8 that the ions add to the mean permittivity, 2.42 comes from the vibration at 191 cm⁻¹ (kinetic energy 50% Sc, 30% O and 20% Se), 2.33 from that at 451 cm⁻¹ (43% O, 28% Sc and 28% Se) and 1.66 from that at 392 cm⁻¹ (79% O and 17% Sc). The lowest vibration that adds 0.1 or more is at 171 cm⁻¹ (83% Sc), and adds 0.63. The polar vibrations' mean frequency, weighted by what each adds and taken over inverse squares, is 270 cm⁻¹.", "The lowest optical vibration's kinetic energy is 78% Sc and 22% O, and the highest one's 99% O.", "The structure's symmetry forbids piezoelectricity."]}, "run_times": {"this_property": ["r²SCAN DFPT Γ-point phonons, permittivity and Born charges with their ground state (19 atoms, 54 k-points, further k-points of its own for the field's response): 91 s on 4 vCPUs (Intel Xeon 6975P-C)."]}}